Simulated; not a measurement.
{"formula": "Tb3ReO7", "space_group": "Amm2", "property": "phonon spectrum", "method": {"name": "harmonic phonons by finite displacements in r²SCAN", "program": "Our DFT code for the forces and phonopy 4.13 for the interpolation, with our own scripts for the force constants and sums", "known_error": "In our tests of r²SCAN on magnetic insulators, mostly with a U, the highest optical frequency at Γ, without any longitudinal shift, was typically 1% from the measured one and at worst 35% (17 crystals), and the entropy, which lacks the spins' part, up to 22% too low (4)."}, "notes": ["The force constants are from frozen waves at 8 distinct wavevectors, on a superlattice that is at least 12 Å across.", "Its magnetic state has less symmetry than its space group, as has any distortion that comes with it, which can split modes, and where it makes two kinds of one named point, the softer is listed.", "The LO–TO splitting is from Born charges and ε∞ found by perturbation theory in our DFT code with PBEsol+U, on the crystal as relaxed in PBEsol+U, with a U of 2.5 eV on Re, so the longitudinal modes and the highest frequency are less sure than the rest.", "The sums over the modes are given whether or not the crystal survives to each temperature, and leave out anharmonicity, thermal expansion and the spins' part.", "The sums also lack the part of the 4f electrons that are held in the core.", "An instability between the calculated wavevectors could be missed, as could a weak one to a uniform strain.", "The Debye temperature is that of a Debye spectrum with the same mean frequency, and can lie far from the usual one, which rests on the sound waves.", "The dispersion's lines are in the reciprocal axes of the conventional cell, and run from Γ up to the wave that doubles the primitive cell. A point with * is interpolated, which is least sure for the lowest branches, and can make a real mode imaginary. At ζ = 0 the longitudinal modes have their shift for that direction. The moments make some equivalent directions unlike. Each line is only one of those, and its indices don't say which.", "Wavevectors q are in the reciprocal axes of the conventional cell. After ≡ comes the shortest equivalent one.", "Our tests of these vibrations against measurement had no crystal with a partly filled 4f shell in the core.", "The values leave out spin–orbit coupling.", "The remaining notes are on the crystal's structure and ground state.", "Tb is calculated as trivalent, with its 4f electrons held in the core, so their moment and levels are left out. Its PAW file is pslibrary's, regenerated with an added f projector that was set by agreement with VASP.", "Tb's filled 4f level can really lie above the anions' bands, and narrow the gap greatly.", "r²SCAN can choose the wrong magnetic order, or give one to a crystal that really has none."], "caution": "The crystal's structure or ground state is in some doubt; see the notes after the results.", "structure": {"cell": {"a": 7.385, "b": 10.467, "c": 7.446}, "sites": [["Tb", "4c", 0.247, 0, 0], ["Tb", "4d", 0, 0.222, 0.3356], ["Tb", "4e", 0.5, 0.2264, 0.749], ["Re", "4c", 0.2517, 0, 0.5435], ["O", "2a", 0, 0, 0.4537], ["O", "2b", 0.5, 0, 0.6489], ["O", "4d", 0, 0.1349, 0.0639], ["O", "4e", 0.5, 0.1323, 0.0239], ["O", "8f", 0.2119, 0.1259, 0.7421], ["O", "8f", 0.2925, 0.135, 0.3796]], "relaxed_in": "r²SCAN", "starting_structure": "a measured one from the Crystallography Open Database"}, "values": {"has_imaginary_modes": false, "highest_frequency_cm-1": 812, "optical_frequencies_at_gamma_cm-1": [75, 78, 87, 90, 92, 98, 105, 113, 128, 129, 129, 136, 140, 152, 157, 158, 168, 173, 177, 179, 192, 219, 226, 235, 255, 266, 274, 287, 291, 294, 295, 307, 324, 326, 341, 349, 364, 365, 376, 377, 387, 394, 398, 404, 414, 431, 446, 479, 484, 486, 488, 512, 518, 528, 557, 592, 593, 658, 659, 707, 712, 780, 812], "frequencies_at_zone_boundary_cm-1": {"q = (0, 1/2, 1/2)": [38, 45, 61, 69, 74, 78, 90, 101, 107, 109, 116, 120, 127, 131, 131, 144, 150, 150, 157, 163, 176, 185, 189, 196, 215, 219, 228, 254, 260, 281, 296, 300, 307, 312, 322, 325, 335, 342, 352, 355, 362, 376, 381, 382, 401, 403, 415, 431, 450, 451, 475, 483, 494, 501, 522, 533, 566, 570, 598, 650, 659, 667, 705, 735, 787, 810], "q = (1/2, 1/2, 1/2)": [44, 45, 74, 80, 81, 91, 97, 97, 105, 107, 118, 118, 127, 132, 141, 147, 156, 160, 172, 174, 176, 178, 180, 181, 192, 197, 247, 250, 256, 274, 291, 300, 307, 316, 318, 323, 335, 340, 361, 361, 362, 368, 383, 385, 404, 411, 419, 437, 441, 441, 469, 482, 490, 509, 521, 533, 548, 587, 604, 616, 687, 703, 706, 716, 791, 794], "q = (0, 0, 1) ≡ (0, 1, 0)": [51, 79, 82, 88, 91, 92, 92, 99, 101, 108, 118, 118, 119, 119, 127, 141, 142, 154, 155, 163, 170, 176, 178, 204, 210, 214, 227, 261, 271, 285, 288, 293, 294, 306, 320, 324, 335, 350, 360, 360, 368, 373, 389, 394, 401, 405, 418, 424, 435, 451, 458, 478, 499, 507, 539, 549, 574, 578, 583, 655, 662, 676, 698, 742, 778, 808], "q = (1/2, 0, 1) ≡ (1/2, 1, 0)": [56, 81, 86, 88, 88, 95, 96, 100, 100, 107, 111, 118, 128, 132, 136, 142, 145, 149, 160, 166, 177, 180, 185, 186, 197, 199, 248, 250, 263, 283, 287, 300, 304, 310, 310, 330, 335, 344, 354, 360, 369, 369, 380, 408, 410, 417, 421, 428, 432, 438, 451, 475, 490, 515, 529, 541, 564, 578, 619, 639, 685, 702, 706, 713, 784, 792], "q = (1/2, 0, 0)": [56, 58, 63, 70, 85, 92, 99, 99, 102, 113, 113, 118, 124, 135, 140, 143, 149, 153, 154, 158, 177, 181, 183, 183, 198, 216, 248, 249, 268, 277, 287, 295, 307, 316, 320, 326, 328, 346, 356, 363, 365, 369, 382, 388, 399, 408, 413, 430, 443, 443, 460, 479, 484, 508, 530, 531, 537, 575, 577, 584, 683, 691, 707, 732, 791, 796]}, "dispersion_cm-1": {"(ζ, 0, 0)": {"ζ = 0": [0, 0, 0, 74, 78, 88, 90, 92, 98, 107, 113, 128, 129, 129, 136, 142, 156, 157, 158, 168, 173, 177, 179, 192, 219, 226, 235, 255, 274, 283, 291, 294, 295, 307, 324, 325, 326, 342, 349, 364, 365, 377, 387, 394, 398, 401, 414, 431, 443, 446, 479, 484, 486, 488, 512, 518, 557, 567, 592, 593, 659, 700, 707, 727, 780, 812], "ζ = 1/4*": [29, 36, 62, 73, 79, 83, 95, 95, 103, 107, 117, 121, 127, 129, 132, 149, 153, 158, 158, 164, 170, 173, 186, 190, 207, 222, 240, 252, 278, 280, 283, 292, 301, 312, 323, 333, 334, 343, 345, 358, 363, 373, 385, 397, 399, 402, 415, 432, 436, 453, 460, 482, 485, 509, 510, 525, 550, 570, 585, 590, 668, 702, 704, 729, 782, 807], "ζ = 1/2": [56, 58, 63, 70, 85, 92, 99, 99, 102, 113, 113, 118, 124, 135, 140, 143, 149, 153, 154, 158, 177, 181, 183, 183, 198, 216, 248, 249, 268, 277, 287, 295, 307, 316, 320, 326, 328, 346, 356, 363, 365, 369, 382, 388, 399, 408, 413, 430, 443, 443, 460, 479, 484, 508, 530, 531, 537, 575, 577, 584, 683, 691, 707, 732, 791, 796]}, "(0, ζ, 0)": {"ζ = 0": [0, 0, 0, 78, 78, 87, 90, 92, 98, 105, 125, 129, 129, 129, 136, 140, 152, 157, 158, 168, 173, 179, 179, 201, 219, 227, 236, 255, 266, 274, 287, 294, 295, 307, 324, 326, 341, 342, 349, 364, 376, 377, 381, 392, 398, 404, 414, 431, 446, 453, 479, 484, 488, 508, 518, 528, 530, 557, 593, 638, 658, 659, 712, 751, 780, 812], "ζ = 1/2*": [49, 49, 75, 77, 88, 91, 94, 98, 104, 105, 112, 119, 128, 133, 133, 133, 142, 143, 152, 158, 169, 193, 194, 200, 211, 222, 225, 257, 273, 277, 289, 291, 302, 312, 325, 336, 338, 339, 347, 360, 365, 377, 381, 391, 396, 403, 418, 432, 446, 451, 462, 485, 490, 507, 529, 542, 552, 567, 589, 649, 655, 667, 706, 748, 781, 810], "ζ = 1": [51, 79, 82, 88, 91, 92, 92, 99, 101, 108, 118, 118, 119, 119, 127, 141, 142, 154, 155, 163, 170, 176, 178, 204, 210, 214, 227, 261, 271, 285, 288, 293, 294, 306, 320, 324, 335, 350, 360, 360, 368, 373, 389, 394, 401, 405, 418, 424, 435, 451, 458, 478, 499, 507, 539, 549, 574, 578, 583, 655, 662, 676, 698, 742, 778, 808]}, "(0, 0, ζ)": {"ζ = 0": [0, 0, 0, 74, 78, 87, 90, 92, 99, 105, 113, 128, 129, 130, 136, 140, 152, 158, 168, 173, 177, 177, 189, 192, 222, 226, 235, 260, 266, 274, 287, 291, 295, 307, 318, 324, 326, 341, 349, 364, 368, 376, 377, 387, 394, 399, 404, 431, 446, 478, 479, 486, 488, 512, 518, 528, 533, 560, 592, 658, 659, 671, 707, 712, 790, 812], "ζ = 1/2*": [32, 50, 56, 58, 72, 79, 98, 98, 109, 110, 116, 119, 129, 131, 131, 139, 145, 152, 154, 173, 179, 182, 190, 199, 209, 220, 228, 258, 259, 283, 287, 291, 305, 311, 322, 323, 335, 348, 348, 369, 369, 377, 384, 385, 401, 405, 411, 425, 443, 459, 470, 483, 489, 495, 526, 545, 566, 569, 587, 657, 659, 672, 706, 724, 783, 810], "ζ = 1": [51, 79, 82, 88, 91, 92, 92, 99, 101, 108, 118, 118, 119, 119, 127, 141, 142, 154, 155, 163, 170, 176, 178, 204, 210, 214, 227, 261, 271, 285, 288, 293, 294, 306, 320, 324, 335, 350, 360, 360, 368, 373, 389, 394, 401, 405, 418, 424, 435, 451, 458, 478, 499, 507, 539, 549, 574, 578, 583, 655, 662, 676, 698, 742, 778, 808]}}, "density_of_states": {"bin_width_cm-1": 50, "percent_of_modes": [2, 10, 14, 11, 5, 7, 9, 9, 8, 5, 5, 4, 1, 3, 3, 2, 1]}, "mean_frequency_cm-1": 325, "mean_frequency_by_element_cm-1": {"Tb": 136, "Re": 194, "O": 424}, "debye_temperature_of_the_mean_frequency_K": 623, "widest_gap_cm-1": 26, "branch_groups": [{"branches": 64, "range_cm-1": [0, 751], "kinetic_energy_percent": {"O": 63, "Tb": 28}}, {"branches": 2, "range_cm-1": [777, 812], "kinetic_energy_percent": {"O": 99}}], "zero_point_energy_meV_per_atom": 60.4, "vibrational_free_energy_meV_per_atom": {"50 K": 60, "100 K": 58, "200 K": 47, "298 K": 28, "600 K": -68, "1000 K": -252}, "vibrational_entropy_J_per_K_mol_atoms": {"50 K": 1.9, "100 K": 6.4, "200 K": 15.1, "298 K": 22.3, "600 K": 37.6, "1000 K": 49.8}, "isochoric_heat_capacity_J_per_K_mol_atoms": {"50 K": 4.0, "100 K": 9.2, "200 K": 16.2, "298 K": 19.8, "600 K": 23.4, "1000 K": 24.3}, "isochoric_specific_heat_at_298_K_J_per_g_K": 0.281, "mean_on_site_force_constant_N_per_m": {"Tb": 217, "Re": 612, "O": 198}, "rms_displacement_along_one_axis_at_298_K_Å": {"Tb": 0.069, "Re": 0.057, "O": 0.09}, "rms_displacement_along_one_axis_at_0_K_Å": {"Tb": 0.031, "Re": 0.026, "O": 0.057}, "rms_displacement_by_axis_at_298_K_Å": {"Tb": {"a": 0.065, "b": 0.065, "c": 0.077}, "Re": {"a": 0.048, "b": 0.055, "c": 0.066}, "O": {"a": 0.077, "b": 0.086, "c": 0.104}}}, "ground_state": {"method": "r²SCAN", "program": "our DFT code", "energy_above_hull_meV_per_atom": 32, "magnetic_order_without_4f_moments": "antiferromagnetic"}, "notes_on_the_results": {"notes": ["The optical frequencies at Γ are without the shift of the longitudinal modes, which takes none above the highest.", "The zone's boundary is listed only where a wave doubles the cell. The softest mode there has 59% of its kinetic energy on Tb, 23% on O and 18% on Re, and moves the atoms mostly along c. O moves furthest.", "The forces are those of its calculated antiferromagnetic order at 0 K.", "The remaining notes are on the crystal's structure and ground state.", "The crystal's relaxation began in space group Cmcm with 22 atoms in the primitive cell, and didn't keep that symmetry.", "Against the structure on which the magnetic orders were first compared, the lowest one's relaxation strains the crystal by up to 2.5% and shifts atoms by up to 0.34 Å.", "Without a U, the gap in r²SCAN of a compound with moments on an open d shell can be several times too narrow.", "The ground state leaves out spin–orbit coupling, which is strong on Re, and can change or remove the moments, and with them the order and any gap."]}, "run_times": {"this_property": ["Our DFT code, r²SCAN single point, 323 runs (spin-polarised): from 2.3 min (44 atoms, 128 k-points) to 18 min (88 atoms, 64 k-points) on 16 vCPUs, summing to 35 h.", "Our DFT code, PBEsol+U single point, 4 runs (44 atoms, spin-polarised): from 29 s (24 k-points) to 91 s (96 k-points) on 16 vCPUs (AMD EPYC), summing to 3.5 min.", "Our DFT code, PBEsol+U search for the lowest filling of the orbitals (44 atoms, 9 k-points, spin-polarised, light settings): 3.1 min on 16 vCPUs (AMD EPYC).", "Our DFT code, PBEsol+U relaxation (44 atoms, 36 k-points, spin-polarised, 8 steps): 4.2 min on 16 vCPUs (AMD EPYC).", "Our DFT code, PBEsol+U single point with band energies, 3 runs (44 atoms, 75 k-points, spin-polarised): from 66 s (bands at 10 k-points) to 6.8 min (bands at 97 k-points) on 16 vCPUs (AMD EPYC), summing to 9.7 min.", "Our DFT code, PBEsol+U DFPT permittivity and Born charges with their ground state (44 atoms, 45 k-points, 96-point k-mesh for the field's response in a reduced basis, spin-polarised): 11 min on 32 vCPUs (AMD EPYC).", "phonopy, phonon spectrum and thermal properties from given force constants (22 atoms): 18 s on 4 vCPUs (Intel Xeon).", "phonopy, phonon density of states from given force constants (22 atoms): 5 s on 4 vCPUs (Intel Xeon).", "phonopy, phonon dispersion from given force constants (22 atoms): 2 s on 4 vCPUs (Intel Xeon).", "Together these used 568 vCPU-hours."]}}